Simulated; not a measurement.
{"formula": "BaRhZnIn2", "space_group": "P4/mmm", "property": "magnetic ground state among collinear orders", "method": {"name": "r²SCAN", "program": "dft", "known_error": "On metals with no moment on V to Ni or in an f shell in our tests, it told rightly whether a magnet has a net moment or is an antiferromagnet in 4 of 7, gave moments to 7 of 18 that have no magnetic order, and made weak magnets' moments several times too large. Its competing phases and elements may have used any of our builds. Put on one zero, their energies agreed within 0.13 meV per atom in nine of ten, but about one magnetic run in fifty ended in another state."}, "notes": ["The moments are spins alone, and a site's is that within a sphere whose radius is about 0.4 of its atom's shortest bond."], "caution": "Some of these results are doubtful; see the notes after them.", "structure": {"cell": {"a": 5.13, "c": 4.978}, "sites": [["Ba", "1a", 0, 0, 0], ["Rh", "1d", 0.5, 0.5, 0.5], ["Zn", "1c", 0.5, 0.5, 0], ["In", "2e", 0, 0.5, 0.5]], "relaxed_in": "r²SCAN", "starting_structure": "a calculated one from the Alexandria database"}, "values": {"magnetic_order": "ferromagnetic", "kind_of_order_is_decided_in_this_method": false, "net_moment_μB_per_formula_unit": 0.33, "magnetisation_T": 0.029, "site_moments_μB": {"Ba": 0.06, "Rh": 0.08}, "spin_polarisation_at_fermi_level_percent": -10, "list_of_orders": [{"order": "parallel spins", "energy_meV_per_magnetic_atom": -13.4}, {"order": "no moments", "energy_meV_per_magnetic_atom": 0}]}, "ground_state": {"method": "r²SCAN", "program": "dft", "energy_above_hull_meV_per_atom": 104}, "notes_on_the_results": {"notes": ["By their coarse meshes of k-points, the list's energies can be several meV off.", "The polarisation is averaged over about 0.1 eV, and is negative since it favours the minority spin.", "The magnetic order is undecided, since the lowest states are too close to rank with confidence. One of them has no moments, and the values are for another. DFT often gives a metal weak moments that the real one lacks, so this one's may not be real.", "This is the lowest state found from seven collinear starts. The list's distances and energies, per Rh, are from rougher runs with fewer k-points, on the structure relaxed from parallel spins. With the two compared states relaxed and with the full k-points, the best other state lies 3.3 meV per Rh higher. Most of the moment lies outside the spheres of the atoms that count as magnetic, so these energies aren't couplings between those atoms' spins."]}}